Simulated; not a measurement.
{"material": "amorphous SiO₂/largely crystalline HfO₂ with an oxide layer of 75% Y and 25% Mg", "family": "dipole layers between amorphous silica and largely crystalline hafnia", "design": {"dopant": "Mg", "codopant": "Y", "share": 75}, "added_cations_1e14_per_cm2": {"Mg": 1.81, "Y": 5.44}, "method": "Learned potentials made this structure. NEP89 quenched the two films, and PET-MAD relaxed them, and then, with every mass set to 25 u, melted the middle of the stack at 5000 K, held it at 3200 K for 4.5 ps, cooled it to 1400 K in 9 ps and then to 100 K, and relaxed it. r²SCAN at 500 eV (PAW, Γ point, dipole correction) then relaxed it for up to 12 steps, towards 0.12 eV/Å. Atoms tagged 0 stayed where the potentials put them, and those tagged 2 moved as one body. The undoped stacks' and crystalline oxides' values were calculated beforehand in the DFT code, with the same PAW files. A threshold shift is the vacuum step of a blank, which is the same stack with a layer of HfO₂, less this stack's.", "check_against_measurements": "This method missed its check: for six elements, differences between mean shifts were 0.32 V off, where 0.25 was allowed and predicting no change gives 0.44. That supports a large change's direction, and not its size. The other quantities are unchecked. Measured with Y alone, in other stacks: −0.14 V for 0.1 nm of its oxide, and −0.22 V for 0.7 nm (Zheng et al., IEEE Transactions on Electron Devices, 2022).", "limits": "There is no silicon channel, gate metal or fixed charge, and the layer was put at the interface by hand. The potentials have no explicit long-range electrostatics. PET-MAD's energies favour large dipoles more than r²SCAN's do, so it probably exaggerates differences between layers. The slab's free faces can set its gap. The melt's height is fixed by an assumed volume for each oxide, which the added thickness mostly repeats.", "note": "This is one small glass. Its step scatters from glass to glass by 0.6 to 1.2 V, depending on the layer, so only the mean of many is a prediction. A state's shares are as the DFT code divides it among the atoms, and another division would give other shares.", "zero_of_the_shifts": "The blank only adds HfO₂ to HfO₂, which should shift nothing, yet its vacuum step lies 0.26 ± 0.05 V from that of the stack with no layer, for an unknown cause. So the zero of these shifts is unsure by about that much, and those from the blank were mostly more negative than the measured ones.", "threshold_shift_of_all_cells_V": {"mean": -0.417, "standard_error": 0.074, "cells": 127, "mean_from_the_stack_with_no_layer": -0.151}, "r2SCAN": {"vacuum_step_hafnia_less_silica_eV": -1.508, "slab_gap_eV": 3.948, "highest_filled_state_shares": {"O": 0.94, "Si": 0.0, "Hf": 0.03, "Y": 0.03, "Mg": 0.0}, "lowest_empty_state_shares": {"O": 0.39, "Si": 0.0, "Hf": 0.6, "Y": 0.01, "Mg": 0.0}, "threshold_shift_V": -0.012, "largest_force_left_eV_per_angstrom": 0.12, "dopants": {"Mg": {"effective_coordination_number": 4.31, "oxygen_bond_angstrom": 2.0, "share_of_its_oxygens_on_Si": 0.75, "share_of_its_oxygens_on_Hf": 0.25}, "Y": {"effective_coordination_number": 5.89, "oxygen_bond_angstrom": 2.314, "share_of_its_oxygens_on_Si": 0.28, "share_of_its_oxygens_on_Hf": 0.76}}, "Si_O_Si_bridges": 43, "oxygens_on_one_Si": 10, "O_O_bonds": 0}, "structure_from_the_learned_potentials": {"cell_angstrom": [10.5, 10.5, 29.0], "elements": "O Si O Si O O O Si O O Si Si O O Si Si O Si O Si O O O O O O Si O O Si Si O Si O O O O O O O O O Si O Si Si Si Si O O O O O O O O Si Si O O O O Si Si O O Si O O O O Si O O Hf O Hf O O O O O O O Hf Hf O Hf O O O O O O O O O O O Hf O Hf O O O Hf Hf O Hf O Hf O O O O Hf O O O O O Hf Hf Hf O Hf O Hf O O O O O Hf Hf O Hf Hf Hf O Hf O Hf O Y O O Mg Y Mg O Y O Y O O O O O O Y Y O", "tags": "1001101011100111000101100011100111001000000110010111100010001011001111101211211111111112221221112222222121112221222121212221111122212112222111221111111111111111111", "positions_angstrom": [[7.925, 5.667, 15.194], [8.084, 5.656, 6.594], [2.458, 1.23, 7.791], [1.482, 2.161, 11.052], [4.06, 6.228, 9.997], [4.621, 7.228, 5.499], [2.235, 3.021, 9.888], [8.967, 0.831, 7.179], [3.528, 7.377, 12.443], [6.276, 8.172, 10.66], [2.695, 3.608, 13.193], [7.81, 8.662, 6.796], [7.625, 8.585, 8.429], [8.478, 6.843, 10.614], [3.078, 6.295, 11.334], [6.705, 9.314, 9.569], [8.011, 5.58, 8.223], [2.859, 3.557, 5.761], [8.404, 7.239, 6.267], [7.39, 7.45, 11.623], [5.014, 1.647, 7.237], [7.993, 8.647, 12.555], [8.975, 4.5, 12.819], [6.356, 9.006, 6.164], [0.539, 3.223, 7.959], [4.599, 8.04, 7.963], [6.766, 1.395, 11.086], [9.218, 4.431, 10.143], [3.808, 6.264, 14.826], [5.016, 5.669, 5.913], [3.93, 6.607, 8.389], [7.392, 0.019, 10.454], [1.236, 7.368, 9.231], [2.938, 4.86, 12.117], [9.648, 1.973, 6.23], [4.716, 5.544, 7.491], [1.257, 0.713, 10.388], [10.43, 6.488, 8.947], [6.643, 5.344, 5.829], [5.637, 10.237, 8.752], [2.336, 6.854, 8.147], [2.965, 3.714, 7.373], [6.07, 1.26, 8.384], [0.049, 2.742, 11.533], [3.727, 7.714, 14.031], [10.417, 3.417, 6.44], [4.815, 8.59, 6.433], [9.26, 9.748, 12.4], [9.85, 0.458, 8.473], [9.715, 9.748, 10.847], [8.643, 0.499, 13.184], [6.933, 1.358, 15.26], [1.695, 6.914, 10.723], [3.967, 4.629, 5.166], [7.546, 1.38, 7.737], [0.984, 8.976, 9.038], [7.708, 5.154, 13.642], [3.644, 0.997, 6.648], [3.87, 9.921, 6.218], [9.304, 4.615, 6.209], [3.947, 3.295, 14.158], [1.226, 3.705, 5.458], [9.03, 5.87, 9.45], [9.186, 3.572, 11.481], [8.76, 9.914, 6.391], [3.258, 1.998, 5.402], [0.185, 10.236, 9.663], [5.089, 8.527, 14.141], [5.987, 2.07, 9.801], [0.274, 0.529, 15.579], [0.0, 9.084, 13.169], [2.073, 2.758, 8.325], [1.935, 4.328, 16.898], [3.309, 9.152, 22.012], [10.43, 2.213, 19.636], [1.388, 7.974, 20.176], [1.557, 8.038, 22.297], [2.026, 5.546, 19.46], [6.654, 3.966, 13.858], [2.417, 1.657, 15.888], [0.08, 7.15, 15.643], [0.289, 1.936, 17.683], [3.354, 1.836, 18.158], [0.978, 0.293, 19.509], [3.684, 0.826, 19.806], [3.297, 7.104, 19.629], [5.03, 2.437, 20.143], [10.308, 0.125, 23.4], [8.556, 4.223, 23.826], [5.055, 4.222, 23.834], [7.608, 5.463, 18.107], [8.559, 1.417, 23.775], [1.559, 9.477, 23.824], [10.123, 7.143, 18.315], [4.829, 5.596, 19.414], [3.547, 7.429, 17.666], [10.306, 9.152, 22.011], [8.556, 9.474, 23.826], [5.056, 6.665, 23.776], [3.308, 5.372, 23.402], [10.304, 1.375, 21.815], [3.309, 0.122, 23.403], [1.554, 6.666, 23.769], [8.513, 2.536, 20.286], [1.553, 1.418, 23.773], [1.668, 0.46, 17.413], [0.075, 5.938, 19.769], [5.494, 0.009, 19.251], [6.807, 0.123, 23.402], [3.31, 3.903, 22.011], [8.555, 2.787, 22.3], [8.546, 7.762, 20.184], [6.803, 3.904, 22.013], [3.309, 1.376, 21.82], [5.058, 9.473, 23.829], [0.881, 3.006, 15.836], [6.802, 6.626, 21.82], [5.076, 10.239, 16.286], [6.804, 9.154, 22.01], [1.786, 2.759, 20.22], [10.307, 6.625, 21.816], [8.556, 8.038, 22.3], [6.806, 5.372, 23.404], [0.361, 9.049, 15.055], [5.07, 8.017, 20.139], [10.236, 9.122, 19.285], [8.554, 9.222, 15.629], [4.938, 9.085, 17.795], [1.56, 4.224, 23.826], [3.308, 6.626, 21.818], [5.06, 1.416, 23.778], [9.21, 3.119, 15.936], [8.558, 6.664, 23.77], [7.486, 3.96, 16.783], [6.644, 6.694, 19.51], [10.308, 3.901, 22.011], [5.057, 8.036, 22.301], [1.559, 2.787, 22.299], [10.308, 5.372, 23.399], [6.637, 7.936, 17.92], [7.057, 1.316, 19.611], [8.692, 0.103, 18.989], [5.056, 2.785, 22.303], [6.806, 1.378, 21.818], [8.604, 7.23, 16.65], [6.077, 1.077, 12.494], [7.284, 2.258, 17.879], [5.034, 4.758, 14.729], [6.703, 9.892, 14.226], [7.448, 2.167, 13.551], [1.372, 3.881, 14.109], [2.088, 6.434, 16.242], [2.381, 8.382, 14.8], [3.388, 3.915, 18.943], [6.981, 6.303, 12.699], [2.451, 2.24, 12.321], [7.923, 2.531, 11.499], [5.514, 3.896, 16.464], [3.135, 9.799, 18.534], [0.423, 9.34, 17.41], [8.765, 0.864, 16.536], [4.635, 1.905, 15.897], [10.125, 4.192, 19.162]]}, "structure_after_r2SCAN": {"cell_angstrom": [10.5, 10.5, 29.0], "elements": "O Si O Si O O O Si O O Si Si O O Si Si O Si O Si O O O O O O Si O O Si Si O Si O O O O O O O O O Si O Si Si Si Si O O O O O O O O Si Si O O O O Si Si O O Si O O O O Si O O Hf O Hf O O O O O O O Hf Hf O Hf O O O O O O O O O O O Hf O Hf O O O Hf Hf O Hf O Hf O O O O Hf O O O O O Hf Hf Hf O Hf O Hf O O O O O Hf Hf O Hf Hf Hf O Hf O Hf O Y O O Mg Y Mg O Y O Y O O O O O O Y Y O", "tags": "1001101011100111000101100011100111001000000110010111100010001011001111101211211111111112221221112222222121112221222121212221111122212112222111221111111111111111111", "positions_angstrom": [[8.325, 5.842, 15.018], [8.084, 5.656, 6.594], [2.458, 1.23, 7.791], [1.58, 2.13, 11.055], [4.132, 6.275, 9.969], [4.621, 7.228, 5.499], [2.268, 3.009, 9.874], [8.967, 0.831, 7.179], [3.633, 7.421, 12.385], [6.334, 8.176, 10.684], [2.961, 3.637, 13.035], [7.81, 8.662, 6.796], [7.625, 8.585, 8.429], [8.484, 6.755, 10.618], [3.158, 6.348, 11.29], [6.716, 9.322, 9.576], [8.011, 5.58, 8.223], [2.859, 3.557, 5.761], [8.404, 7.239, 6.267], [7.433, 7.422, 11.626], [5.014, 1.647, 7.237], [8.18, 8.546, 12.558], [9.099, 4.52, 12.686], [6.356, 9.006, 6.164], [0.539, 3.223, 7.959], [4.599, 8.04, 7.963], [6.812, 1.426, 11.092], [9.324, 4.37, 10.026], [4.075, 6.427, 14.804], [5.016, 5.669, 5.913], [3.93, 6.607, 8.389], [7.377, 0.021, 10.48], [1.241, 7.37, 9.231], [3.109, 4.876, 11.969], [9.648, 1.973, 6.23], [4.716, 5.544, 7.491], [1.263, 0.689, 10.41], [10.43, 6.488, 8.947], [6.643, 5.344, 5.829], [5.637, 10.237, 8.752], [2.336, 6.854, 8.147], [2.965, 3.714, 7.373], [6.07, 1.26, 8.384], [0.168, 2.744, 11.552], [4.021, 7.815, 13.922], [10.417, 3.417, 6.44], [4.815, 8.59, 6.433], [9.414, 9.672, 12.313], [9.85, 0.458, 8.473], [9.671, 9.683, 10.729], [8.832, 0.445, 13.092], [7.368, 1.469, 15.219], [1.742, 6.924, 10.711], [3.967, 4.629, 5.166], [7.546, 1.38, 7.737], [0.984, 8.976, 9.038], [7.931, 5.213, 13.585], [3.644, 0.997, 6.648], [3.87, 9.921, 6.218], [9.304, 4.615, 6.209], [4.287, 3.423, 13.93], [1.226, 3.705, 5.458], [9.05, 5.839, 9.43], [9.31, 3.558, 11.382], [8.76, 9.914, 6.391], [3.258, 1.998, 5.402], [0.2, 10.236, 9.638], [5.43, 8.554, 13.874], [6.006, 2.074, 9.81], [0.716, 0.545, 15.434], [0.269, 9.117, 12.948], [2.073, 2.758, 8.325], [2.477, 4.535, 16.641], [4.087, 9.187, 21.782], [11.184, 2.29, 19.43], [2.12, 7.992, 19.935], [2.335, 8.073, 22.067], [2.789, 5.568, 19.16], [7.019, 3.987, 14.136], [2.836, 1.779, 15.623], [0.495, 7.196, 15.339], [0.872, 2.006, 17.467], [4.045, 1.957, 17.767], [1.481, 0.305, 19.196], [4.34, 1.084, 19.521], [4.023, 7.118, 19.466], [5.792, 2.532, 19.891], [11.086, 0.16, 23.17], [9.334, 4.258, 23.596], [5.833, 4.257, 23.604], [8.161, 5.467, 17.804], [9.337, 1.452, 23.545], [2.337, 9.512, 23.594], [10.916, 7.06, 17.986], [5.575, 5.66, 19.165], [4.186, 7.583, 17.54], [11.084, 9.188, 21.781], [9.334, 9.51, 23.596], [5.835, 6.7, 23.546], [4.086, 5.407, 23.172], [11.082, 1.41, 21.585], [4.087, 0.157, 23.173], [2.332, 6.702, 23.539], [9.271, 2.52, 20.055], [2.331, 1.453, 23.542], [2.233, 0.505, 17.132], [0.847, 5.995, 19.55], [6.144, 0.111, 19.04], [7.585, 0.158, 23.172], [4.088, 3.938, 21.781], [9.333, 2.822, 22.07], [9.396, 7.794, 19.914], [7.581, 3.939, 21.783], [4.087, 1.411, 21.59], [5.836, 9.508, 23.599], [1.344, 3.189, 15.725], [7.58, 6.661, 21.59], [5.574, 10.245, 16.056], [7.583, 9.189, 21.78], [2.616, 2.677, 19.95], [11.085, 6.66, 21.586], [9.334, 8.073, 22.07], [7.584, 5.407, 23.174], [0.734, 9.123, 14.823], [5.802, 8.065, 19.93], [10.89, 9.12, 18.987], [9.038, 9.278, 15.518], [5.544, 9.188, 17.664], [2.338, 4.26, 23.596], [4.086, 6.661, 21.588], [5.838, 1.451, 23.548], [9.673, 3.249, 15.78], [9.336, 6.699, 23.54], [7.876, 3.975, 16.46], [7.314, 6.71, 19.256], [11.086, 3.936, 21.781], [5.835, 8.071, 22.071], [2.337, 2.822, 22.069], [11.086, 5.408, 23.169], [7.24, 7.984, 17.712], [7.734, 1.372, 19.386], [9.248, 0.059, 18.625], [5.834, 2.82, 22.073], [7.584, 1.413, 21.588], [9.138, 7.242, 16.475], [6.231, 1.186, 12.567], [7.859, 2.385, 17.706], [5.206, 4.885, 14.748], [7.026, 9.902, 14.239], [7.774, 2.176, 13.472], [1.648, 3.92, 13.935], [2.388, 6.756, 16.32], [2.771, 8.606, 14.702], [4.228, 4.074, 18.312], [7.011, 6.228, 12.67], [2.648, 2.222, 12.245], [8.043, 2.525, 11.43], [5.733, 3.956, 16.479], [3.764, 10.008, 18.337], [1.214, 9.235, 17.132], [9.262, 0.946, 16.385], [5.046, 1.945, 15.599], [10.878, 4.251, 18.991]]}, "run_times": ["melt and quench of 2 cells with the learned potential PET-MAD, 64 runs (163 atoms): 2,088 to 6,359 s each on 4 vCPUs (AMD EPYC, Intel Xeon).", "r²SCAN relaxation, 127 runs (163 atoms): 118 to 863 s each on 16 vCPUs (AMD EPYC, Intel Xeon).", "HSE06 single point, 4 runs (163 atoms): 732 to 803 s each on 16 vCPUs (AMD EPYC, Intel Xeon)."]}